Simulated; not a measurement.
{"material": "amorphous Nb₂₉Ta₂₆Ti₁₄Te₃₁ oxide", "family": "optical oxide films and glasses", "design": {"base": "Nb", "second": "Ti", "second_percent": 14, "third": "Ta", "third_percent": 26, "fourth": "Te", "fourth_percent": 31}, "nominal_atomic_percent": {"Nb": 8.85, "O": 69.47, "Ta": 7.94, "Te": 9.47, "Ti": 4.27}, "method": "One cell of this glass, which learned potentials quenched from the melt and DFT then relaxed. One cell's values scatter about the glass's. Springs kept the hot anions from pairing. So fast a quench leaves more disorder than a real glass has, and the composition may really crystallise or unmix. VASP then calculated the cells in r²SCAN+rVV10 at one k-point, without spin. A cell counts as relaxed if no force is over 0.15 eV/Å. A learned potential proposes how the ions follow a strain or a field, and directions in which it slides are pinned. That can leave one cell's modulus a fifth too high. The moduli are Voigt's averages, an upper bound. Neighbours are counted within 1.32 times the cation's usual distance to its three nearest anions, and their means are over the cations. The mean bond length averages each kind of bond's median. The formation energy is from the elements' crystals and molecules, whose runs had their own cutoff and k-meshes, with no correction. The electrons' responses are plain r²SCAN's. The spectrum is of independent electrons on a finer mesh, with the empty bands raised by HSE06's shift. Tauc's line is fitted where α is 30,000 to 200,000 per cm, and no gap is given where it ends well below the cells' lowest transitions. The index is at 633 nm, from ε∞ in a finite field, with that spectrum's dispersion.", "check_against_measurements": {"summary": "Against measurements on dense films and bulk glasses of oxides and oxynitrides, this method's mean error, and its root-mean-square error in a change, were: density 1% low and 5% (45 cases); Young's modulus 18% low and 21% (29 cases); index 1% high and 3% (34 cases); dielectric constant κ 3% low and 37% (76 cases); Tauc gap 13% low and 23% (31 cases, and 1 with no value). Over amorphous materials of all sorts, they were 1% high and 2% for 50 bond lengths, and 1% high and 13% for 53 coordination numbers. No formation energy or thermal conductivity was compared.", "properties": {"density": {"bar": "met", "least_change_taken_as_resolved": "12%"}, "Young's modulus": {"bar": "missed, with an error in a change of 21% (23% among films), against a bar of 11% and 64% for predicting no change", "least_change_taken_as_resolved": "26%"}, "refractive index": {"bar": "missed, with an error in a change of 4.1% among films, against a bar of 3.5% and 19% for predicting no change", "least_change_taken_as_resolved": "7%"}, "dielectric constant κ": {"bar": "missed, with an error in a change of 37% (45% among films), against a bar of 15% and 90% for predicting no change", "least_change_taken_as_resolved": "57%"}, "Tauc gap": {"bar": "missed, with an error in a change of 23%, against a bar of 9% and 39% for predicting no change", "least_change_taken_as_resolved": "26%"}, "mean bond length": {"bar": "missed, with an error in a change of 2.7% among films, against a bar of 2% and 22% for predicting no change", "least_change_taken_as_resolved": "4%"}, "mean coordination number": {"bar": "missed, with an error in a change of 13% (15% among films), against a bar of 10% and 69% for predicting no change", "least_change_taken_as_resolved": "17%"}}}, "atoms_in_the_cell": {"Nb": 10, "O": 71, "Ta": 8, "Te": 9, "Ti": 4}, "density_g_per_cm3": 5.509, "youngs_modulus_gpa": 70.475, "mean_coordination": 5.065, "mean_bond_length_angstrom": 1.955, "formation_energy_ev_per_atom": -2.472, "static_dielectric_constant": 21.277, "refractive_index": 2.184, "tauc_gap_ev": 3.966, "bulk_modulus_gpa": 52.053, "shear_modulus_gpa": 27.651, "electronic_dielectric_constant": 4.52, "hse06_gap_between_levels_at_gamma_ev": 3.847, "failures": [], "structure_from_the_learned_potential": {"cubic_cell_side_angstrom": 11.342, "positions_angstrom": {"Nb": [[9.572, 8.78, 4.203], [6.209, 5.659, 2.905], [10.685, 8.233, 10.194], [0.315, 0.004, 9.708], [10.673, 3.401, 8.447], [5.773, 2.003, 2.456], [9.118, 10.304, 0.906], [1.425, 0.695, 6.085], [1.258, 4.557, 1.794], [4.638, 8.118, 2.075]], "O": [[7.93, 4.798, 0.285], [0.399, 3.559, 3.307], [1.722, 0.434, 10.831], [2.619, 3.289, 2.036], [1.986, 6.052, 7.602], [1.537, 6.137, 2.761], [2.042, 11.195, 2.142], [0.681, 3.364, 7.085], [3.13, 4.149, 8.944], [5.165, 9.969, 2.311], [3.277, 2.554, 10.916], [3.003, 1.487, 5.726], [7.841, 7.705, 6.85], [8.015, 5.219, 2.995], [6.014, 6.856, 1.443], [2.157, 4.762, 5.001], [3.096, 8.719, 3.478], [0.355, 9.565, 9.085], [7.629, 10.968, 0.202], [8.296, 3.158, 4.609], [8.066, 9.777, 5.138], [4.42, 11.2, 7.287], [4.793, 2.608, 7.422], [1.167, 7.396, 5.269], [9.294, 2.397, 0.05], [10.394, 4.876, 5.183], [5.554, 6.263, 7.481], [10.931, 1.731, 9.233], [8.081, 4.993, 6.659], [6.952, 1.426, 6.448], [6.739, 2.395, 0.901], [4.241, 1.235, 1.749], [3.509, 6.688, 9.651], [10.187, 0.377, 1.743], [8.836, 3.962, 9.201], [8.74, 10.875, 7.809], [8.452, 9.639, 2.661], [4.887, 8.702, 8.052], [9.81, 10.999, 10.332], [6.267, 8.23, 3.706], [2.416, 8.568, 7.502], [9.553, 8.316, 8.623], [3.795, 6.929, 5.831], [9.716, 6.35, 10.367], [10.351, 5.483, 7.833], [0.583, 2.392, 0.956], [10.633, 4.638, 1.209], [1.64, 10.545, 4.927], [9.154, 8.6, 0.093], [0.192, 1.772, 5.168], [6.531, 5.855, 4.893], [10.367, 9.193, 5.915], [3.472, 8.233, 0.763], [0.047, 7.231, 0.676], [9.145, 7.082, 4.376], [10.99, 8.936, 2.918], [5.543, 3.996, 2.591], [5.528, 10.827, 5.014], [4.223, 6.465, 3.222], [9.486, 2.493, 7.038], [0.752, 7.088, 9.522], [2.062, 5.23, 0.203], [6.492, 10.324, 9.177], [0.135, 9.701, 0.251], [7.612, 1.653, 9.523], [4.813, 1.022, 9.645], [5.965, 3.736, 9.941], [5.193, 2.097, 4.379], [1.173, 0.294, 7.863], [6.966, 0.619, 3.008], [0.452, 4.234, 9.69]], "Ta": [[4.499, 2.848, 9.306], [3.854, 7.173, 7.902], [0.521, 3.782, 5.176], [5.071, 1.289, 6.083], [6.654, 10.118, 3.73], [2.478, 1.65, 0.921], [2.623, 6.511, 4.447], [1.951, 5.429, 9.676]], "Te": [[0.828, 7.574, 7.24], [6.133, 7.419, 6.009], [3.122, 10.654, 3.605], [0.995, 8.59, 1.568], [9.279, 5.984, 0.853], [8.656, 1.603, 5.667], [10.142, 2.296, 1.692], [8.59, 5.736, 8.421], [4.615, 10.493, 9.027]], "Ti": [[7.625, 3.13, 10.767], [8.531, 5.022, 4.936], [7.996, 11.332, 9.551], [8.933, 9.255, 7.118]]}}, "structure_relaxed_by_dft": {"cubic_cell_side_angstrom": 11.351, "positions_angstrom": {"Nb": [[9.609, 8.789, 4.23], [6.216, 5.682, 2.893], [10.678, 8.233, 10.2], [0.328, 0.0, 9.686], [10.66, 3.404, 8.456], [5.782, 2.017, 2.474], [9.186, 10.316, 0.919], [1.42, 0.654, 6.057], [1.242, 4.578, 1.793], [4.653, 8.119, 2.076]], "O": [[7.95, 4.786, 0.295], [0.373, 3.623, 3.316], [1.699, 0.456, 10.852], [2.592, 3.295, 2.053], [1.973, 6.061, 7.608], [1.556, 6.184, 2.751], [2.082, 11.198, 2.14], [0.66, 3.419, 7.102], [3.1, 4.111, 8.935], [5.089, 10.019, 2.379], [3.302, 2.568, 10.955], [3.031, 1.396, 5.732], [7.816, 7.686, 6.886], [8.028, 5.236, 3.018], [6.002, 6.825, 1.406], [2.168, 4.799, 5.009], [3.087, 8.703, 3.462], [0.383, 9.541, 9.122], [7.701, 11.012, 0.226], [8.307, 3.159, 4.602], [8.067, 9.737, 5.141], [4.521, 11.173, 7.32], [4.79, 2.578, 7.437], [1.166, 7.421, 5.287], [9.319, 2.394, 0.013], [10.395, 4.897, 5.217], [5.548, 6.275, 7.444], [10.949, 1.727, 9.216], [8.059, 4.969, 6.671], [6.981, 1.471, 6.471], [6.749, 2.391, 0.894], [4.243, 1.254, 1.778], [3.518, 6.651, 9.657], [10.241, 0.412, 1.717], [8.802, 3.952, 9.184], [8.694, 10.875, 7.807], [8.51, 9.685, 2.688], [4.893, 8.699, 8.103], [9.834, 11.002, 10.303], [6.319, 8.223, 3.596], [2.407, 8.571, 7.509], [9.536, 8.348, 8.642], [3.815, 6.977, 5.826], [9.704, 6.351, 10.381], [10.318, 5.505, 7.854], [0.578, 2.438, 0.951], [10.637, 4.657, 1.179], [1.61, 10.541, 4.871], [9.149, 8.609, 0.088], [0.235, 1.805, 5.161], [6.539, 5.881, 4.898], [10.368, 9.239, 5.951], [3.535, 8.258, 0.733], [0.037, 7.229, 0.688], [9.149, 7.098, 4.431], [11.027, 8.912, 2.926], [5.567, 3.996, 2.601], [5.588, 10.838, 5.021], [4.248, 6.468, 3.233], [9.497, 2.496, 7.021], [0.742, 7.07, 9.548], [2.063, 5.218, 0.198], [6.469, 10.309, 9.29], [0.083, 9.7, 0.288], [7.601, 1.631, 9.539], [4.787, 1.011, 9.652], [5.978, 3.749, 9.936], [5.219, 2.079, 4.387], [1.156, 0.25, 7.847], [6.981, 0.611, 2.99], [0.424, 4.24, 9.705]], "Ta": [[4.501, 2.85, 9.322], [3.852, 7.176, 7.912], [0.529, 3.812, 5.189], [5.098, 1.263, 6.097], [6.676, 10.125, 3.698], [2.477, 1.653, 0.939], [2.629, 6.55, 4.44], [1.937, 5.423, 9.679]], "Te": [[0.826, 7.59, 7.242], [6.133, 7.422, 5.997], [3.147, 10.638, 3.598], [0.99, 8.58, 1.571], [9.279, 5.996, 0.848], [8.66, 1.615, 5.659], [10.147, 2.323, 1.659], [8.547, 5.717, 8.412], [4.611, 10.488, 9.067]], "Ti": [[7.614, 3.125, 10.784], [8.543, 5.032, 4.944], [7.996, 11.325, 9.577], [8.904, 9.255, 7.124]]}}, "run_times": ["melt and quench on the learned potential PET-MAD-S 1.6 (with VASP's single points, to correct its pressure), 6 runs (98 to 102 atoms): 6,983 to 10,929 s each on 4 vCPUs (AMD EPYC, Intel Xeon).", "r²SCAN+rVV10 relaxation in VASP, 6 runs (98 to 102 atoms): 693 to 5,719 s each on 16 vCPUs (AMD EPYC, Intel Xeon).", "r²SCAN response to a field in VASP, 4 runs (98 to 102 atoms): 1,352 to 3,271 s each on 16 vCPUs (AMD EPYC, Intel Xeon).", "r²SCAN+rVV10 force constants in VASP, 4 runs (98 to 102 atoms): 639 to 999 s each on 16 vCPUs (AMD EPYC, Intel Xeon).", "r²SCAN+rVV10 elastic constants in VASP, 6 runs (98 to 102 atoms): 1,157 to 1,845 s each on 16 vCPUs (AMD EPYC).", "HSE06 levels in VASP, 4 runs (98 to 102 atoms): 245 to 295 s each on 16 vCPUs (AMD EPYC, Intel Xeon).", "r²SCAN optical spectrum in VASP, 4 runs (98 to 102 atoms): 737 to 1,190 s each on 16 vCPUs (AMD EPYC, Intel Xeon).", "r²SCAN response to a field in VASP (again, by damped steps, as the Born charges had missed their sum rule), 3 runs (98 to 102 atoms): 2,145 to 5,924 s each on 16 vCPUs (AMD EPYC, Intel Xeon)."]}